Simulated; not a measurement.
{"formula": "YNiBi", "space_group": "F-43m", "property": "Raman spectrum", "method": {"name": "harmonic modes at Γ, from force constants, Born charges and Raman tensors by perturbation theory in r²SCAN, with Placzek's formula for a powder's areas at 532 nm and 300 K, off resonance", "program": "The DFT code, with our own scripts for the modes, their symmetries and their areas", "known_error": "In our tests on 40 insulators, half of 110 measured Raman lines were met within 1.4%, and nine in ten within 7%; the line of largest area was the one that is measured strongest in 8 of 10 crystals (whose spectra we took from memory), and no efficiency was set against a measured one."}, "notes": ["Strongest means of largest area. Widths aren't calculated, and a narrow line may stand taller.", "Only a few kinds of bond are examined in naming a mode's motion, so it may also stretch others.", "The vibrations are calculated without spin–orbit coupling, which can shift them with such heavy atoms.", "The remaining notes are on the crystal's structure and ground state.", "Without spin–orbit coupling, the gap in r²SCAN of a compound of Pb, Bi or Po can be far wider than the real one, as it is in PbTe and Bi₂Te₃."], "caution": "Some of these results are doubtful; see the notes after them.", "values": {"lines_allowed_by_symmetry": 2, "strongest_line_cm-1": 148, "strongest_line_percent_of_area": 91, "strongest_line_efficiency_1e-9_per_cm_per_sr": 45000, "total_efficiency_1e-9_per_cm_per_sr": 50000, "lines": [{"frequency_cm-1": 148, "symmetry": "T2", "area_percent_of_strongest": 100, "kinetic_energy_and_motion": "Ni 43%, Bi 39%, Y 18%; stretches Ni–Bi"}, {"frequency_cm-1": 180, "symmetry": "T2", "area_percent_of_strongest": 10, "kinetic_energy_and_motion": "Y 57%, Ni 41%"}], "optical_modes_by_where_symmetry_allows_them": {"Raman and infrared": "2T2"}, "mean_electronic_permittivity": 19.65}, "structure": {"cell": {"a": 6.449}, "sites": [["Y", "4a", 0, 0, 0], ["Ni", "4c", 0.25, 0.25, 0.25], ["Bi", "4b", 0.5, 0.5, 0.5]], "relaxed_in": "r²SCAN", "starting_structure": "a calculated one from the Materials Project"}, "ground_state": {"method": "r²SCAN", "program": "dft", "energy_above_hull_meV_per_atom": 0, "magnetic_order": "none"}, "notes_on_the_results": {"notes": ["With a least direct gap of only 0.89 eV in r²SCAN, the Raman strengths are rough, and in our test a gap of 1.2 eV gave ZnO the wrong strongest line. They grow fast as a gap narrows, so any error in the gap shows in them, and a laser of 2.33 eV that is near the real gap, or above it, gives other strengths, by resonance.", "Polar modes are given at their transverse frequencies, with only the Raman area that is scattered within about 15 cm⁻¹ of those. Their longitudinal and oblique waves scatter at other frequencies, up to 192 cm⁻¹, and are left out of the lines, the total and the shares.", "A separate calculation of its harmonic spectrum, by frozen waves, found no imaginary mode at its own wavevectors."]}, "run_times": {"this_property": ["r²SCAN DFPT Γ-point phonons, permittivity and Born charges with their ground state (3 atoms, 7×7×7 k-mesh, further k-points of its own for the field's response): 22 s on 4 vCPUs (AMD EPYC).", "r²SCAN DFPT Raman tensors and χ⁽²⁾ with their ground state (3 atoms, 5×5×5 k-mesh, 14×14×14 k-mesh for the density and further k-points of its own for the field's response): 79 s on 16 vCPUs (AMD EPYC).", "Together these used 23 vCPU-minutes."]}}